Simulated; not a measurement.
{"formula": "Ag2Ga2Se3S", "space_group": "C2", "property": "self-trapping of a carrier as a small polaron", "of": {"carrier": "electron"}, "method": {"name": "r²SCAN supercell at one k-point, searched from several distortions in PBEsol, with the carrier's self-interaction avoided by taking its energy from an orbital of the distorted, neutral cell and its forces from a run with a twentieth of it", "program": "VASP 6.6.1, with our DFT code for the permittivities", "known_error": "In 34 cases in oxides and halides, of which only three were free holes, it agreed with measurement on whether a carrier traps itself."}, "notes": ["A starting distortion around a single atom was calculated for Ga, and for no other element.", "Only a few of the crystal's bonds and sites were distorted, so a trap elsewhere isn't ruled out.", "The remaining notes are on the crystal's structure and ground state.", "r²SCAN puts Cu's and Ag's filled d levels too high, so such a compound's gap is typically 0.6 to 1.1 eV too narrow, and can close."], "values": {"trapping_energy_eV": 0.0}, "structure": {"cell": {"a": 12.29, "b": 6.011, "c": 5.883, "beta": 118.43}, "sites": [["Ag", "4c", 0.1139, 0, 0.8276], ["Ga", "4c", 0.1246, 0.4961, 0.3764], ["Se", "2a", 0, 0.7206, 0], ["Se", "4c", 0.2429, 0.2359, 0.2699], ["S", "2b", 0, 0.3002, 0.5]], "relaxed_in": "r²SCAN", "starting_structure": "a calculated one from the Materials Project"}, "ground_state": {"method": "r²SCAN", "program": "our DFT code", "energy_above_hull_meV_per_atom": 2, "magnetic_order": "none"}, "notes_on_the_results": {"notes": ["The supercell has 48 atoms, and its images lie 10.9 Å apart. In that cell, at one mean-value k-point, away from Γ, VASP relaxed two starting distortions with PBEsol, in which none bound the electron, and then the likeliest of them with r²SCAN. In r²SCAN, at that k-point, the undistorted cell's lowest empty orbital is 38% on Se, 29% on Ga, 18% on Ag and 14% on S, counting only what lies within spheres about the atoms, which would miss much of it if it is s-like.", "No self-trapped electron was found. From the likeliest starting structure it spread too far to count as localised in both functionals, even when the forces that it exerts on the atoms were artificially increased. So the trapping energy is given as 0. A large polaron, wider than the cell, isn't ruled out."]}, "run_times": {"this_property": ["Our DFT code, r²SCAN single point (8 atoms, 60 k-points): 11 s on 4 vCPUs (AMD EPYC).", "Our DFT code, r²SCAN DFPT Γ-point phonons, permittivity and Born charges with their ground state (8 atoms, 135 k-points, 594-point k-mesh for the density and further k-points of its own for the field's response): 5.2 min on 16 vCPUs (AMD EPYC).", "pydefect, finite-size charge corrections: 2 s on 4 vCPUs (AMD EPYC)."]}}